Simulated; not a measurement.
{"material": "CuZn(110) on CoSi(001) (FeSi structure)", "family": "metal films on silicides and a germanide", "design": {"metal": "CuZn(110)", "substrate": "CoSi(001)"}, "interface": "CuZn(110) on CoSi(001) (FeSi structure)", "metal_structure": "caesium chloride", "model": "A clean film on a clean face, at 0 K. It is strained to a common cell with at least six of its atoms to a layer, and never to a smaller one or a multiple of that, even where the two lattices match, so it usually meets the face at many different sites. The work of adhesion is the work to part them, or twice the metal's surface energy if that is less. The contact angle follows from it by the Young–Dupré equation.", "method": "r²SCAN+rVV10 with PAW at 450 eV, in the DFT code. The learned potential PET-MAD searched for the face's reconstruction and the film's placing, and DFT relaxed the lowest that it found, with the ceramic's lower half held and the film's outer layers rigid. There is no dipole correction. Each material's crystal and surface energy, and an insulator's band edges, were calculated once beforehand, and aren't among this design's timed runs.", "check_against_measurements": {"summary": "No measurement of wetting was found for these crystals, so the values are unchecked. On insulating oxides and halides, the same method's changes were 0.73 J/m² off, against 0.84 for predicting none.", "properties": {}}, "warnings": ["The film is perfectly ordered, and none of its elements is let gather at a face. Its contact angle is only formal."], "caution": "Some of these results are doubtful; see the notes after them.", "work_of_adhesion_J_per_m2": 2.88, "work_to_part_J_per_m2": 2.88, "work_to_part_before_sides_relax_J_per_m2": 3.29, "work_to_part_by_PET_MAD_J_per_m2": 2.39, "given_back_as_sides_relax_J_per_m2": {"film": 0.34, "ceramic": 0.07}, "contact_angle_degrees": 39, "metal_surface_energy_J_per_m2": 1.61, "ceramic_surface_energy_mean_of_both_faces_J_per_m2": 2.4, "first_layer_above_highest_ceramic_atom_angstrom": 1.81, "first_layer_to_nearest_ceramic_atom": {"Cu–Co": {"least_angstrom": 2.48, "mean_angstrom": 2.67, "film_atoms": 6, "film_atoms_near_the_least": 5, "near_means_within_angstrom": 0.35}, "Cu–Si": {"least_angstrom": 2.28, "mean_angstrom": 2.4, "film_atoms": 6, "film_atoms_near_the_least": 6, "near_means_within_angstrom": 0.35}, "Zn–Co": {"least_angstrom": 2.31, "mean_angstrom": 2.49, "film_atoms": 6, "film_atoms_near_the_least": 5, "near_means_within_angstrom": 0.35}, "Zn–Si": {"least_angstrom": 2.42, "mean_angstrom": 2.71, "film_atoms": 6, "film_atoms_near_the_least": 3, "near_means_within_angstrom": 0.35}}, "in_the_top_angstrom_of_a_cell_of_the_bare_face": "2 Si and 2 Co", "area_angstrom2": 76.6, "film_principal_strains": [0.0646, 0.0037], "angle_as_laid_between_film_shortest_in_plane_bond_and_face_shortest_repeat_degrees": 8.1, "k_mesh": [4, 2, 1], "crystals": ["CoSi is indexed in P213, with a = 4.376 Å, as DFT relaxed it. It started from the Crystallography Open Database's entry 1010036, which PET-MAD relaxed first.", "CuZn is indexed in Pm-3m, with a = 2.906 Å, as DFT relaxed it. It started from the Crystallography Open Database's entry 9008814, which PET-MAD relaxed first."], "structure_relaxed_by_PET_MAD": {"cell_angstrom": [[4.376, 4.376, 0.0], [-8.751, 8.751, 0.0], [0.0, 0.0, 26.356]], "elements": ["Co", "Co", "Co", "Co", "Si", "Si", "Si", "Si", "Si", "Si", "Si", "Si", "Co", "Co", "Co", "Co", "Co", "Co", "Co", "Co", "Si", "Si", "Si", "Si", "Si", "Si", "Si", "Si", "Co", "Co", "Co", "Co", "Co", "Co", "Co", "Co", "Si", "Si", "Si", "Si", "Si", "Si", "Si", "Si", "Co", "Co", "Co", "Co", "Co", "Co", "Co", "Co", "Si", "Si", "Si", "Si", "Si", "Si", "Si", "Si", "Co", "Co", "Co", "Co", "Zn", "Zn", "Zn", "Zn", "Zn", "Zn", "Cu", "Cu", "Cu", "Cu", "Cu", "Cu", "Zn", "Zn", "Zn", "Zn", "Zn", "Zn", "Cu", "Cu", "Cu", "Cu", "Cu", "Cu", "Zn", "Zn", "Zn", "Zn", "Zn", "Zn", "Cu", "Cu", "Cu", "Cu", "Cu", "Cu", "Zn", "Zn", "Zn", "Zn", "Zn", "Zn", "Cu", "Cu", "Cu", "Cu", "Cu", "Cu"], "positions_angstrom": [[-0.494, 6.984, 5.547], [-4.87, 6.984, 5.547], [-4.87, 11.359, 5.547], [-0.494, 2.608, 5.547], [-2.69, 6.176, 5.5], [-2.69, 10.552, 5.5], [1.685, 1.8, 5.5], [1.685, 6.176, 5.5], [-0.43, 4.792, 6.126], [-0.43, 9.167, 6.126], [-4.805, 9.167, 6.126], [3.946, 4.792, 6.126], [-2.654, 8.328, 6.346], [-7.03, 8.328, 6.346], [1.721, 3.952, 6.346], [-2.654, 3.952, 6.346], [-1.749, 6.091, 7.622], [-1.749, 10.467, 7.622], [-6.125, 10.467, 7.622], [2.627, 6.091, 7.622], [-3.975, 6.967, 7.635], [-3.975, 11.342, 7.635], [0.401, 2.591, 7.635], [0.401, 6.967, 7.635], [-1.778, 8.342, 8.458], [-6.154, 8.342, 8.458], [2.598, 3.966, 8.458], [-1.778, 3.966, 8.458], [-3.92, 4.831, 8.503], [-3.92, 9.207, 8.503], [0.456, 0.456, 8.503], [0.456, 4.831, 8.503], [-0.464, 7.01, 9.772], [-4.835, 7.024, 9.762], [-4.841, 11.402, 9.77], [-0.469, 2.651, 9.772], [-2.6, 6.129, 9.838], [-2.6, 10.52, 9.823], [1.767, 1.774, 9.846], [1.763, 6.141, 9.84], [-0.405, 4.765, 10.683], [-4.786, 4.778, 10.634], [-4.77, 9.168, 10.645], [-0.392, 0.405, 10.654], [-2.636, 8.266, 10.668], [-6.998, 8.275, 10.668], [1.717, 3.89, 10.708], [-2.657, 3.887, 10.703], [-1.724, 6.089, 11.972], [-6.096, 6.138, 11.939], [-6.088, 10.501, 11.97], [-1.722, 1.736, 11.941], [-3.971, 6.986, 12.077], [-3.926, 11.349, 12.057], [0.422, 2.586, 12.167], [0.423, 6.957, 12.173], [-1.693, 8.289, 12.76], [-6.021, 8.345, 12.781], [2.666, 4.021, 12.813], [-1.784, 3.932, 12.872], [-3.955, 4.828, 12.785], [-3.84, 9.197, 12.787], [-8.239, 9.147, 12.796], [0.44, 4.758, 12.909], [-9.55, 14.935, 14.614], [-7.182, 12.174, 14.904], [-12.864, 17.91, 15.115], [-7.739, 17.403, 15.014], [-4.718, 14.215, 14.888], [-10.985, 19.954, 14.629], [-10.273, 17.564, 14.99], [-7.008, 15.055, 14.368], [-4.814, 11.479, 14.324], [-11.924, 15.617, 14.327], [-9.596, 12.412, 15.005], [-6.573, 9.541, 14.764], [-11.566, 16.454, 16.799], [-8.377, 13.68, 16.759], [-5.534, 10.708, 16.749], [-9.042, 18.823, 16.724], [-6.441, 15.737, 16.795], [-3.488, 12.774, 16.706], [-9.024, 16.18, 16.811], [-5.923, 13.229, 16.876], [-11.561, 19.052, 16.864], [-10.847, 14.028, 16.817], [-8.167, 11.042, 16.86], [-14.183, 16.853, 16.827], [-9.973, 15.075, 18.8], [-7.056, 12.158, 18.8], [-12.89, 17.992, 18.8], [-7.785, 17.263, 18.8], [-4.868, 14.346, 18.8], [-10.702, 20.18, 18.8], [-10.338, 17.627, 18.8], [-7.421, 14.71, 18.8], [-4.504, 11.793, 18.8], [-12.526, 15.44, 18.8], [-9.609, 12.522, 18.8], [-6.691, 9.605, 18.8], [-11.432, 16.533, 20.856], [-8.515, 13.616, 20.856], [-5.598, 10.699, 20.856], [-9.244, 18.721, 20.856], [-6.327, 15.804, 20.856], [-3.41, 12.887, 20.856], [-8.879, 16.169, 20.856], [-5.962, 13.252, 20.856], [-11.796, 19.086, 20.856], [-11.067, 13.981, 20.856], [-8.15, 11.064, 20.856], [-13.984, 16.898, 20.856]]}, "structure_relaxed_by_DFT": {"cell_angstrom": [[4.376, 4.376, 0.0], [-8.751, 8.751, 0.0], [0.0, 0.0, 26.356]], "elements": ["Co", "Co", "Co", "Co", "Si", "Si", "Si", "Si", "Si", "Si", "Si", "Si", "Co", "Co", "Co", "Co", "Co", "Co", "Co", "Co", "Si", "Si", "Si", "Si", "Si", "Si", "Si", "Si", "Co", "Co", "Co", "Co", "Co", "Co", "Co", "Co", "Si", "Si", "Si", "Si", "Si", "Si", "Si", "Si", "Co", "Co", "Co", "Co", "Co", "Co", "Co", "Co", "Si", "Si", "Si", "Si", "Si", "Si", "Si", "Si", "Co", "Co", "Co", "Co", "Zn", "Zn", "Zn", "Zn", "Zn", "Zn", "Cu", "Cu", "Cu", "Cu", "Cu", "Cu", "Zn", "Zn", "Zn", "Zn", "Zn", "Zn", "Cu", "Cu", "Cu", "Cu", "Cu", "Cu", "Zn", "Zn", "Zn", "Zn", "Zn", "Zn", "Cu", "Cu", "Cu", "Cu", "Cu", "Cu", "Zn", "Zn", "Zn", "Zn", "Zn", "Zn", "Cu", "Cu", "Cu", "Cu", "Cu", "Cu"], "positions_angstrom": [[-0.494, 6.984, 5.547], [-4.87, 6.984, 5.547], [-4.87, 11.359, 5.547], [-0.494, 2.608, 5.547], [-2.69, 6.176, 5.5], [-2.69, 10.552, 5.5], [1.685, 1.8, 5.5], [1.685, 6.176, 5.5], [-0.43, 4.792, 6.126], [-0.43, 9.167, 6.126], [-4.805, 9.167, 6.126], [3.946, 4.792, 6.126], [-2.654, 8.328, 6.346], [-7.03, 8.328, 6.346], [1.721, 3.952, 6.346], [-2.654, 3.952, 6.346], [-1.749, 6.091, 7.622], [-1.749, 10.467, 7.622], [-6.125, 10.467, 7.622], [2.627, 6.091, 7.622], [-3.975, 6.967, 7.635], [-3.975, 11.342, 7.635], [0.401, 2.591, 7.635], [0.401, 6.967, 7.635], [-1.778, 8.342, 8.458], [-6.154, 8.342, 8.458], [2.598, 3.966, 8.458], [-1.778, 3.966, 8.458], [-3.92, 4.831, 8.503], [-3.92, 9.207, 8.503], [0.456, 0.456, 8.503], [0.456, 4.831, 8.503], [-0.457, 7.005, 9.791], [-4.831, 7.025, 9.781], [-4.837, 11.397, 9.788], [-0.466, 2.643, 9.792], [-2.6, 6.133, 9.848], [-2.6, 10.527, 9.83], [1.765, 1.777, 9.856], [1.763, 6.144, 9.852], [-0.407, 4.764, 10.686], [-4.788, 4.784, 10.63], [-4.77, 9.176, 10.643], [-0.396, 0.403, 10.655], [-2.634, 8.284, 10.656], [-6.988, 8.286, 10.671], [1.718, 3.905, 10.706], [-2.653, 3.9, 10.706], [-1.722, 6.084, 11.989], [-6.085, 6.144, 11.952], [-6.089, 10.502, 11.982], [-1.72, 1.733, 11.967], [-3.96, 6.99, 12.078], [-3.927, 11.348, 12.058], [0.413, 2.586, 12.162], [0.425, 6.952, 12.166], [-1.681, 8.278, 12.723], [-5.99, 8.348, 12.769], [2.673, 4.005, 12.797], [-1.778, 3.921, 12.857], [-3.952, 4.827, 12.788], [-3.807, 9.201, 12.787], [-8.216, 9.143, 12.783], [0.441, 4.752, 12.91], [-9.574, 14.924, 14.571], [-7.172, 12.168, 14.878], [-12.885, 17.918, 15.077], [-7.737, 17.383, 14.991], [-4.763, 14.231, 14.828], [-11.052, 19.956, 14.569], [-10.283, 17.581, 14.926], [-7.041, 15.066, 14.361], [-4.816, 11.516, 14.359], [-11.948, 15.588, 14.361], [-9.578, 12.392, 14.965], [-6.6, 9.56, 14.723], [-11.56, 16.479, 16.754], [-8.374, 13.675, 16.699], [-5.538, 10.697, 16.709], [-9.06, 18.809, 16.669], [-6.439, 15.748, 16.748], [-3.479, 12.787, 16.641], [-9.024, 16.174, 16.749], [-5.918, 13.227, 16.818], [-11.588, 19.068, 16.803], [-10.853, 14.046, 16.751], [-8.162, 11.025, 16.794], [-14.173, 16.838, 16.76], [-9.963, 15.067, 18.716], [-7.046, 12.15, 18.716], [-12.88, 17.984, 18.716], [-7.775, 17.255, 18.716], [-4.858, 14.338, 18.716], [-10.692, 20.172, 18.716], [-10.327, 17.62, 18.716], [-7.41, 14.703, 18.716], [-4.493, 11.786, 18.716], [-12.515, 15.432, 18.716], [-9.598, 12.515, 18.716], [-6.681, 9.598, 18.716], [-11.421, 16.526, 20.771], [-8.504, 13.609, 20.771], [-5.587, 10.692, 20.771], [-9.233, 18.714, 20.771], [-6.316, 15.796, 20.771], [-3.399, 12.879, 20.771], [-8.869, 16.161, 20.772], [-5.952, 13.244, 20.772], [-11.786, 19.078, 20.772], [-11.056, 13.973, 20.772], [-8.139, 11.056, 20.772], [-13.974, 16.89, 20.772]]}, "notes_on_the_results": {"known_limit": "The work to part is the strained film's, while the metal's surface energy is the unstrained one. The contact angle, the cap on the work of adhesion and any interface energy therefore mix the two, and may be biased where the strain changes the film's area by over 5%, as it does in this cell. The size of that bias wasn't calculated. "}, "run_times": ["search of a film's placings with PET-MAD (112 atoms): 66 s on 16 vCPUs (Intel Xeon).", "r²SCAN+rVV10 relaxation of a slab, 5 runs (48 to 112 atoms): 92 to 509 s each on 16 vCPUs (AMD EPYC, Intel Xeon)."]}